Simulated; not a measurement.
{"film": "amorphous Y₂O₃", "guest": "Zn", "charge": "+2", "method": "Plane-wave PAW DFT in our DFT code, at Γ, in fixed periodic cells with one added atom of the guest. Many starts were proposed by a learned potential, and r²SCAN found every structure here, with a cutoff of 330 eV, coarse grids and a held total spin. Energies are single points at those structures, with a free spin and the program's search for lower electronic states, in r²SCAN, r²SCAN+rVV10 and PBEsol at 570 eV, and in HSE06 and DD-PBE0 at 510 eV. (The cutoffs are smooth, and the program's warnings quote their upper ends, 10% higher.) Another method may prefer another site, spin or path than r²SCAN's. DD-PBE0 is PBE0 with 1/ε∞ of exact exchange, here 0.26. A full shell with a wide gap was tested for a magnetic state only in r²SCAN. There is no spin–orbit coupling, and no thermal or zero-point term. A cell's highest filled and lowest empty Kohn–Sham levels are given where they lie at the guest, shifted for its images, which can put them outside the gap.", "cells": "The film is modelled by 6 periodic cells, with no surface, which were chosen from 12 for a low energy and a wide gap. First the learned potential PET-MAD-S 1.6 quenched them from the melt at a median rate of about 600 K/ps, with springs to keep hot anions from pairing. r²SCAN, in an earlier build of our DFT code, then aged each by keeping whichever of over 100 local disturbances lowered it, and r²SCAN+rVV10 relaxed it to zero stress. This record uses 1 of them. Cell 1 is left out, as its film partly crystallised during the searches.", "check_against_measurements": "This film and charge haven't been checked. In the method's main check, which it missed, singly charged ions' barriers in SiO₂ and As₂Se₃ were about a quarter too low. Six looser comparisons were from 56% too low to 31% too high, and four disputed or doubtful measurements were missed by factors of 2 to 9.", "known_errors": "Cells' barriers scatter by a median 21% of their mean. A missed chain leaves a barrier too high, and a missed site too low. Searched twice as hard from another seed, 11 barriers under 2.8 eV moved by a mean of 7% (37% at worst). Higher ones are usually too high: 11 moved by a mean of 12% (39% at worst), mostly downwards. The RPA, at r²SCAN's structures, differed from 113 full shells' barriers by a mean of 4%, and VASP's r²SCAN from 14 barriers by 1%. In cells four times as large, 9 barriers at charge +1 moved by a mean of 1.4%, and 3 other saddles weren't found again. Real films have rarer and deeper traps, and other defects, than a few small cells do.", "film_alone": {"atoms_in_a_cell": {"O": 63, "Y": 42}, "density_g_per_cm3": 5.19, "r²SCAN_permittivity_at_Γ_as_a_median_of_three_cells": {"static": 17.87, "optical": 3.85}, "gap_at_Γ_eV": {"r²SCAN": 4.22, "r²SCAN+rVV10": 4.15, "PBEsol": 3.64, "HSE06": 5.21, "DD-PBE0": 6.03}}, "definitions": "A cell's barrier is the highest top on the lowest chain of hops found that takes the guest from its lowest site to a site at least 10 Å away, and counts from the lowest site. The search, in r²SCAN, pulled the guest from the low sites in many directions, ran elastic bands between some of them, converged the saddles that mattered, and relaxed to both sides of each. The other methods were run only at the first site and r²SCAN's one or two highest tops, so they can miss their own highest. It's that atom's own barrier, with no field and no other defect. The charge is the whole cell's, and the barrier has no correction for its images. The film's strain energy is that of its atoms as they stand, with the guest taken away, over the untouched film. Its lasting change compares the last site with the first, each emptied and relaxed. Two of the film's atoms count as bonded up to 0.33 Å over their covalent radii's sum, unless both are Si, Ge, B or P and they share two or more N, O or C neighbours. A bond is listed as broken or made only if their distance also changes by over 0.5 Å, and a metal's contacts with metals, Si or Ge aren't listed.", "this_charge's_mean_energy_over_the_stablest_at_mid-gap_eV": {"r²SCAN": 0.0, "HSE06": 0.0}, "mean_barrier_eV": {"r²SCAN": 2.17, "r²SCAN+rVV10": 2.18, "PBEsol": 1.96, "HSE06": 2.12, "DD-PBE0": 2.13}, "methods_spread_percent_of_r²SCAN's": 10, "rates": {"about": "log₁₀ of the rate a second of such a move, from each method's mean barrier, with an assumed prefactor of 10¹³ a second, no field, and the film and the charge unchanged. An error of 0.2 eV is 1.5 powers of ten at 400 °C.", "100 °C": {"r²SCAN": -16.3, "r²SCAN+rVV10": -16.4, "PBEsol": -13.5, "HSE06": -15.6, "DD-PBE0": -15.8, "r²SCAN's_slowest_and_fastest_cells": [-16.3, -16.3]}, "400 °C": {"r²SCAN": -3.2, "r²SCAN+rVV10": -3.3, "PBEsol": -1.7, "HSE06": -2.9, "DD-PBE0": -2.9, "r²SCAN's_slowest_and_fastest_cells": [-3.3, -3.3]}}, "by_cell": {"cell 2": {"search": "11 paths that a learned potential proposed, 294 pulls and 20 bands met 143 sites and 35 converged saddles, in 15,703 force calls, of which the last 4,458 gained little or nothing. It had gone on from a lower site that was found after it first ended.", "barrier_eV": {"r²SCAN": 2.17, "r²SCAN+rVV10": 2.18, "PBEsol": 1.96, "HSE06": 2.12, "DD-PBE0": 2.13}, "r²SCAN": {"lowest_site": {"film's_bonds_changed": {"broken": {"Y–O": 14}, "made": {"Y–O": 15}}, "neighbours_Å": "O 1.95, O 1.96, O 1.99, O 2.06", "guest's_Bader_charge_e": 1.26, "cell's_moment_μB": 0, "film's_strain_energy_eV": 3.39, "atoms_within_3.6_Å_of_the_guest_xyz": "O 1.62 0.75 0.78; O -0.72 -1.11 1.44; O -0.53 1.15 -1.54; O -0.17 -1.56 -1.33; O -1.28 1.87 1.49; Y -2.04 -0.54 -2.25; Y 0.90 -2.98 -0.06; Y -1.84 2.61 -0.53; Y -1.79 0.18 2.85; Y 0.91 2.44 2.21; Y 1.11 -1.12 -3.15; O 2.60 0.44 -2.40"}, "highest_top": {"distance_from_the_lowest_site_Å": 7.9, "film's_bonds_changed_since_then": {"broken": {"Y–O": 25}, "made": {"Y–O": 26}}, "neighbours_Å": "O 1.85, O 1.91, O 1.99, Y 2.64, Y 2.77", "guest's_Bader_charge_e": 1.16, "cell's_moment_μB": 0, "film's_strain_energy_eV": 3.59, "atoms_within_3.6_Å_of_the_guest_xyz": "O 1.50 -0.30 1.05; O -0.64 -0.64 -1.68; O -1.49 0.51 1.22; O -1.06 -2.16 0.89; Y -2.53 -0.67 -0.39; Y -0.09 -0.91 2.60; Y 1.03 0.89 -2.42; O -0.77 2.42 -1.38; O 1.94 2.28 -0.64; O 2.42 -0.77 -2.07; Y 2.69 1.58 1.36; Y 3.05 -1.55 -0.17"}, "hops": [{"top_eV": 1.37, "neighbours_at_the_top_Å": "O 1.95, O 1.96, O 1.99, O 2.12", "next_site_eV": 0.69, "neighbours_there_Å": "O 1.91, O 1.93, O 1.99, O 2.04", "guest_moves_Å": 0.8, "film's_largest_move_Å": 2.0, "lesser_sites_passed": 2}, {"top_eV": 2.06, "neighbours_at_the_top_Å": "O 2.03, O 2.07, O 2.09, O 2.12, O 2.42, Y 2.84", "next_site_eV": 0.24, "neighbours_there_Å": "O 1.89, O 1.96, O 2.03, O 2.19", "guest_moves_Å": 6.6, "film's_largest_move_Å": 1.2, "lesser_sites_passed": 7}, {"top_eV": 1.15, "top_is": "the highest point of a pull or a band, as no saddle converged", "neighbours_at_the_top_Å": "O 1.96, O 2.02, O 2.23, O 2.27, O 2.34, Y 2.79", "next_site_eV": 0.77, "neighbours_there_Å": "O 1.96, O 1.99, O 2.01, O 2.26", "guest_moves_Å": 3.3, "film's_largest_move_Å": 1.0, "lesser_sites_passed": 3}, {"top_eV": 2.17, "neighbours_at_the_top_Å": "O 1.85, O 1.91, O 1.99, Y 2.64, Y 2.77", "next_site_eV": 0.64, "neighbours_there_Å": "O 1.84, O 1.88, O 1.93, Y 3.15", "guest_moves_Å": 3.5, "film's_largest_move_Å": 1.3, "lesser_sites_passed": 4}, {"top_eV": 1.43, "neighbours_at_the_top_Å": "O 1.95, O 1.97, O 2.00, O 2.04", "next_site_eV": 1.01, "neighbours_there_Å": "O 1.99, O 2.05, O 2.11, O 2.13, O 2.17, Y 2.91", "guest_moves_Å": 1.2, "film's_largest_move_Å": 1.4}, {"top_eV": 2.07, "neighbours_at_the_top_Å": "O 1.80, O 1.87, O 2.11, O 2.32, Y 2.60", "next_site_eV": 1.67, "neighbours_there_Å": "O 1.89, O 1.92, O 1.94, O 1.97, Y 2.73, Y 2.79", "guest_moves_Å": 2.9, "film's_largest_move_Å": 0.9}], "film's_bonds_changed_at_the_end": {"broken": {"Y–O": 17}, "made": {"Y–O": 16}}, "lasting_change_in_the_film_eV": -0.84}}}, "run_times": ["further relaxations at one charge, in r²SCAN at the searches' cutoff, in our DFT code (106 atoms): 1,604 s on 8 vCPUs (Intel Xeon).", "a stretch of the search for hops, in r²SCAN at the searches' cutoff, in our DFT code, 4 runs (106 atoms): 1,436 to 7,900 s each on 16 vCPUs (AMD EPYC, Intel Xeon).", "searches for saddles and their ends with a learned potential, and not DFT, 4 runs (106 atoms): 170 to 471 s each on one shared H100.", "saddles from proposed paths, in r²SCAN at the searches' cutoff, in our DFT code (106 atoms): 2,977 s on 8 vCPUs (Intel Xeon).", "bands that could complete a lower chain, in r²SCAN at the searches' cutoff, in our DFT code, 2 runs (106 atoms): 28 to 29 s each on one H100.", "relaxations of the film with the guest taken out, in r²SCAN at the searches' cutoff, in our DFT code, 2 runs (105 atoms): 317 to 401 s each on 4 vCPUs (AMD EPYC 9755).", "single points in r²SCAN, with the search for lower states, in our DFT code, 5 runs (105 to 106 atoms): 178 to 736 s each on 8 vCPUs (AMD EPYC 9755).", "a stretch of the search for hops, in r²SCAN at the searches' cutoff, in our DFT code, 2 runs (106 atoms): 328 to 421 s each on one H100.", "saddles from proposed paths, in r²SCAN at the searches' cutoff, in our DFT code (106 atoms): 84 s on one H100.", "single points in r²SCAN, then r²SCAN+rVV10, then PBEsol, with the search for lower states, in our DFT code, 3 runs (106 atoms): 161 to 174 s each on 8 vCPUs (AMD EPYC 9755).", "single points in HSE06, then DD-PBE0, with the search for lower states, in our DFT code, 3 runs (106 atoms): 15 to 19 s each on one H100."]}